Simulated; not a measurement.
{"formula": "PbRhH2F8", "space_group": "C2/m", "property": "relaxed structure and formation energy", "method": {"name": "r²SCAN+rVV10", "program": "dft", "known_error": "On molecular and organic crystals with hydrogen in our tests, none with a Hubbard U, it put 14 formation energies 0.1 eV per atom below their measured enthalpies, and made volumes 5% too small, on average. Its competing phases and elements may have used any of our builds. Put on one zero, their energies agreed within 0.13 meV per atom in nine of ten, but about one magnetic run in fifty ended in another state."}, "notes": ["A learned potential took the relaxation's first steps, and DFT finished it. No distortion of lower symmetry was looked for, except any that an order of spins or orbitals brings, so the crystal may be unstable against one.", "The values with spin–orbit coupling rest on a further run, with no atom moved and the spins started along c. All the others leave it out. In our tests on four compounds of Pb, formation energies lay 0.12 eV per atom below measured enthalpies on average without the coupling, and 0.03 below with it.", "The hull is built from a list of measured and predicted phases of these elements, in the same method. Most of those were relaxed by a learned potential and then loosely by DFT, which in a few left the potential's cell as it was.", "In our tests the cohesive energies of 22 transition metals missed by 0.4 eV per atom on average, and a compound carries its elements' errors in proportion.", "Without spin–orbit coupling, which lowers free atoms of Tl, Pb, Bi and Po, the cohesive energy is too high.", "A label such as F1 counts that element's sites, in the structure's order.", "Through its 6 F, Pb shares edges with 2 Rh. Through its 6 F, Rh shares edges with 2 Pb.", "The formation energy is relative to fcc Pb, fcc Rh, H₂ molecules and F₂ molecules.", "Our list of phases has no other structure of this formula, so none was compared.", "Its gap is called direct or indirect in the zone of the magnetic cell, which is twice as large as the crystal's primitive cell and folds its bands.", "Without a U, the gap in r²SCAN+rVV10 of a compound with moments on an open d shell can be several times too narrow.", "The magnetic orders were compared without spin–orbit coupling, which is strong on Rh, and can change which is lowest.", "r²SCAN+rVV10 can choose the wrong magnetic order, or give one to a crystal that really has none."], "values": {"formation_energy_eV_per_atom": -1.894, "energy_above_hull_meV_per_atom": 67, "cohesive_energy_eV_per_atom": 3.62, "band_gap_eV": 0.23, "gap_is_direct": false, "least_direct_gap_eV": 0.35, "density_g_per_cm3": 5.09, "volume_Å3_per_atom": 12.62, "magnetic_order": "antiferromagnetic", "kind_of_order_is_decided_in_this_method": true, "net_moment_μB_per_formula_unit": 0.0, "formation_energy_with_spin_orbit_eV_per_atom": -1.864, "band_gap_with_spin_orbit_eV": 0.21, "dimensions_of_bonding": 1, "is_polar": false, "nearest_neighbours_Å": {"H–F": 0.99, "Rh–F": 1.9, "Pb–F": 2.46}, "neighbours": {"Pb": "6 F (4 at 2.46 and 2 at 2.74 Å) [4 more F at 3.09 Å]", "Rh": "6 F (2 at 1.90 and 4 at 1.92 Å) [RhF₆ octahedron, angles 84 to 96°]", "H": "1 F at 0.99 Å, facing 1 F at 1.44 Å (F–H···F 170°)", "F1": "1 H at 1.44 Å (bonded to another atom) and 1 Rh at 1.90 Å", "F2": "1 H at 0.99 Å and 1 Pb at 2.74 Å", "F3": "1 Rh at 1.92 Å and 1 Pb at 2.46 Å (Rh–F–Pb 106°)"}, "shortest_distances_of_other_pairs_Å": {"Pb–Rh": 3.51}, "lowest_mixture_of_other_formulas": [{"formula": "PbRhF6", "space_group": "R-3m", "share_of_atoms": 0.667, "formation_energy_eV_per_atom": -2.103, "structure_is_from": "OQMD"}, {"formula": "HF", "space_group": "Cmc2_1", "share_of_atoms": 0.333, "formation_energy_eV_per_atom": -1.678, "structure_is_from": "our own calculations"}], "energy_above_that_mixture_meV_per_atom": 67}, "structure": {"cell": {"a": 8.268, "b": 5.32, "c": 7.03, "beta": 101.61}, "sites": [["Pb", "2a", 0, 0, 0], ["Rh", "2c", 0, 0, 0.5], ["H", "4i", 0.2909, 0, 0.768], ["F", "4i", 0.2343, 0, 0.5607], ["F", "4i", 0.3085, 0, 0.912], ["F", "8j", -0.0062, 0.2432, 0.296]], "relaxed_in": "r²SCAN+rVV10", "before_relaxation": {"source": "a calculated one from the Alexandria database", "space_group": "C2/m", "cell": {"a": 8.746, "b": 5.6, "c": 7.1, "beta": 98.82}, "sites": [["Pb", "2a", 0, 0, 0], ["Rh", "2c", 0, 0, 0.5], ["H", "4i", 0.2668, 0, 0.7669], ["F", "4i", 0.2245, 0, 0.5741], ["F", "4i", 0.2825, 0, 0.9135], ["F", "8j", 0.012, 0.2346, 0.2991]]}}, "notes_on_the_results": {"notes": ["The strongest bonds, judged by their lengths, form chains, and the shortest contact between those is H–F at 2.36 Å. Between atoms other than H it is F–F at 2.65 Å.", "Spin–orbit coupling changes the gap by at most a third, and on average narrows the direct gaps by under a third of the least one, so the bands are taken not to be inverted by it."]}, "run_times": {"relaxation_and_ground_state": ["The learned potential PET-MAD, first guess at the structure, which DFT may not use (12 atoms): 16 s on 4 vCPUs (AMD EPYC).", "r²SCAN+rVV10 single point, 7 runs (12 atoms): from 9 s (75 k-points, light settings) to 22 s (60 k-points, spin-polarised) on 4 vCPUs (Intel Xeon), summing to 1.8 min.", "r²SCAN+rVV10 single point, 12 runs (spin-polarised): from 5 s (24 atoms, 48 k-points, light settings) to 30 s (24 atoms, 64 k-points, light settings) on 16 vCPUs (Intel Xeon), summing to 2.6 min.", "r²SCAN+rVV10 relaxation, 6 runs (spin-polarised): from 12 s (24 atoms, 72 k-points, 2 steps) to 1.7 min (24 atoms, 144 k-points, 8 steps) on 16 vCPUs (Intel Xeon), summing to 3.8 min.", "r²SCAN+rVV10 single point with band energies, 3 runs (24 atoms, spin-polarised): from 20 s (48 k-points, bands at 14 k-points) to 86 s (144 k-points, bands at 248 k-points) on 16 vCPUs (Intel Xeon), summing to 2.6 min.", "r²SCAN+rVV10+SOC single point with band energies, 2 runs (24 atoms, 48 k-points): 70 s (bands at 14 k-points) and 83 s (with a search for the band edges over many further k-points) on 16 vCPUs (Intel Xeon).", "Together these used 3.2 vCPU-hours."]}}